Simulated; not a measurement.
{"title": "A matched pair for the selective deposition of TaN: TaCl₅, with SiMe₃(NMe₂) as the inhibitor, on W(110) and on Si₃N₄", "precursor": "TaCl₅ [tantalum pentachloride]", "inhibitor": "SiMe₃(NMe₂) [(dimethylamino)trimethylsilane]", "co-reactant": "NH₃ [ammonia]", "series": ["Selective deposition: each precursor, after SiMe₃(NMe₂) [(dimethylamino)trimethylsilane], on two surfaces. The first is bare W(110), and the second is amorphous Si₃N₄ with 4.3 NH₂ and 4.3 NH per nm²"], "method": "Plane-wave PAW DFT, on periodic slabs. Learned potentials quenched any glass and proposed the poses and paths, and r²SCAN+rVV10 refined the lowest, so it gives the structures, bond lengths and charges. The other functionals' energies are single points on those structures, with hybrids only where the slab has a gap. A lower pose or path may exist, and only a few sorts of first reaction were searched. On a layer those were up to three sorts at what is left of the surface, and one attack on the inhibitor.", "known_errors": "Such calculations failed our test of whether they predict a measured selectivity. A kinetic rule, which we fixed beforehand, turned their energies into a call of growth on one surface, on the other, or with no selectivity. It was right for 22 of 50 published cases (44%), where always saying “no selectivity” is right for 25. Of the 25 selective cases it got 6 and had 3 backwards, and it called 9 of the other 25 selective. Where all the functionals agreed it was right for 19 of 38. On 24 further cases it got 11, as does that same guess. This tests the slabs, the energies and that rule together, and says nothing of any one energy's accuracy. The simpler comparisons of rates that are given here weren't tested themselves, and neither they nor the methods' agreement should be read as a forecast of whether or where a film grows. Each surface is one small, ideal patch, which is taken to stay as it is. A rate is that of the most reactive site that was found, however scarce, so a face with few such sites can seem as reactive as one with many. Steps, grain boundaries, dirt, later reactions, the precursor's decomposition in the gas and the growth of nuclei are left out, so a ratio of first steps' rates isn't a film's selectivity. This method's transition states missed our check against measurements: r²SCAN+rVV10 put 18 of 19, mostly of small molecules on silicon and metals, lower against the gas than experiments do, and was off by 0.38 eV on average (76% of their mean size, or 3.7 decades in a rate at 250 °C), and rev-vdW-DF2 by 0.30 eV (59%). A second check judged r²SCAN+rVV10's mean errors by pass marks that we fixed beforehand. Its measurements are mostly of small molecules, and its desorptions mostly of weakly bound ones, near 200 K. The 55 free-energy barriers to desorption from metals were 22% off, mostly too high, which passes, but is no better than guessing one value for all (rev-vdW-DF2 was 30% off, mostly too low, and misses). Without Au and Ag r²SCAN+rVV10's error is 32%, which would miss. The 31 on bare oxides and graphite were 18% off, which passes (rev-vdW-DF2 was 29% off, and misses). The 20 prefactors of desorption were 1.5 decades off, mostly too high, which only just passes, but is no better than guessing one value for all. The 16 free-energy barriers to a first reaction on metals were 26% off, mostly too low, which misses (rev-vdW-DF2 was 26% off, mostly too low, and misses). The 14 free-energy barriers to a layer's decomposition on metals were 51% off, mostly too high, which misses, and is no better than guessing one value for all (rev-vdW-DF2 was 50% off, and misses). The worst was four times too high, in a perfect layer that left its fragments no free site, and 3 more layers gave no value. The 10 chances that a precursor reacts at a collision were 4.2 decades off, too high in 8, which misses, and is no better than guessing one value for all (rev-vdW-DF2 was 4.0 decades off, too high in 8, and misses). About half of those references are our estimates from the dose that saturates a face, whereas the calculation is for its best site. The 12 chances that H₂ or CH₄ reacts at a collision with a metal were 1.6 decades off, too high in 12, which passes (rev-vdW-DF2 was 1.0 decades off, too high in 10, and passes). The 43 full layers' densities were 27% off, which misses. On metals the outcome was right for 42 of 43 molecules that react on heating, and 18 of 27 that leave whole, which misses. Another 5 of its slowest cases hadn't ended. No rate was checked for a precursor of Mo, Ru or Hf, on a native oxide, or for any precursor on a layer. The Si₃N₄ slab isn't in its lowest form. The values here count from the slab as it was prepared, unless they say otherwise.", "definitions": "Energies are electronic ones, in eV, with no zero-point term. A binding energy, a top and a reaction energy count from the surface and the molecule apart, and are negative where they lie lower. A reaction's top is its highest saddle, or what stands in for one, and its products may lie higher still. Its barrier is that top above the whole molecule's bound state, as it's given. No barrier was searched between that state and the gas or a path's start, so the desorption barrier is taken as the binding's size. A reaction's values are those of the site where its path was followed, and its product may lie lower at another. A table of the fastest reaction's rates takes each method's own fastest at each temperature. But on a layer each reaction's way in from the gas was followed too, and gives the top where it's the harder step. A layer's loss counts from the intact layer, with any co-reactant apart. It's that of one of the better-held molecules, so a weaker one may go sooner, and the last ones later. A method that has no value for it is given r²SCAN+rVV10's in the fates. Those and the uptakes are a freshly dosed layer's, before any co-reactant. A star marks what is bound to the surface, and ·H a molecule or ligand that has taken up a hydrogen.", "rates": {"about": "Rates are by transition-state theory, from each named method's energies on r²SCAN+rVV10's structures, with a value for each temperature. The spread is the range of the methods' logarithms. rev-vdW-DF2 and optB88-vdW are close kin, so their agreement shows little. Gases are ideal, with their translation, rigid rotation, symmetry number and spin. Calculated vibrations are r²SCAN+rVV10's harmonic ones, of the whole molecule and of the surface's light atoms that it engages. A small imaginary one counts as real, and any under 50 cm⁻¹ is raised to that. Vibrations from the clean face are r²SCAN+rVV10's harmonic ones for the same sort of state without the inhibitor, so they leave out any entropy that crowding takes. Estimated vibrations come from a rule of ours, which turns a gas's rigid motions into soft vibrations and is fitted to calculated ones, so their prefactors are only typical ones. On 919 calculated states, most of them outside that fit, it misses the free energy's thermal part by 12% on average (about 13-fold in a rate at 280 °C), and by far more with bulky ligands, so it's shifted to match a like calculated state where there is one. Every site is taken to cover 0.2 nm², to match the calculated one, to ignore its neighbours and to trap each molecule that strikes it while it's empty. Desorption follows from that by detailed balance. “At once” marks a constant over kT/h, about 10¹³ s⁻¹, where this theory fails and no spread is given. A reaction's rate is how fast an unreacted site is converted for good, if that were its only reaction. A product can fall back until its by-product leaves, or until a further step uses it up, which is assumed to take a second. Only the time that a site spends unreacted is counted, unless a reaction's note says otherwise, so a rate can exceed that step's. A reaction with no barrier, whose product lies below the bound molecule, is taken straight from the gas, with no wait as that molecule, so its rate is an upper limit. A layer's group that leaves as a molecule counts as lost only once it's in the gas. An H atom that splits off an arriving molecule on a metal is assumed not to return. The rate includes the wait for a molecule, so it can't exceed the collisions, and methods that all reach that limit may still differ on the barrier. Tunnelling, other conformers and a weakly bound molecule's free gliding are left out, so the spread isn't the whole error. These are single steps on an ideal face, and not rates of growth.", "celsius": [250, 400, 550], "pressures_Pa": {"precursor": 10, "inhibitor": 100, "co-reactant": 100}}, "surfaces": {"W(110)": {"is": "bare W(110)", "work_function_eV": {"r²SCAN+rVV10": 4.99}}, "Si₃N₄": {"is": "amorphous Si₃N₄ with 4.3 NH₂ and 4.3 NH per nm²", "note": "This is one patch of 1.2 nm² of one glass, whose sites differ from each other and from other patches'. Its top has tetrahedra that share an edge, which may be unusually reactive.", "slab's_band_edges_from_the_vacuum_eV": {"r²SCAN+rVV10": {"highest_filled": -4.53, "lowest_empty": -0.76}, "HSE06-D3(BJ)": {"highest_filled": -5.15, "lowest_empty": -0.75}}}}, "precursor_on_the_clean_surfaces": {"W(110)": {"cell": "1.13 nm², 64 atoms before the gas, 3×3 k-points and 510 eV", "whole_molecule": {"held_by": "4 bonds between its Ta and the face's W and 6 bonds between its Cl and the face's W", "shortest_distances_Å": {"its Ta to the face's W": 2.77, "its Cl to the face's W": 2.46}, "its_most_stretched_bond": "Ta–Cl, by 11%", "bader_charge_of_the_bound_molecule_e": -1.32, "binding_energy_eV": {"r²SCAN+rVV10": -4.57, "rev-vdW-DF2": -4.07, "optB88-vdW": -3.92, "spread": "0.65 eV (14%)"}, "vibrations": "calculated", "desorption": {"log10_prefactor_per_second_at_400_C": 17.3, "log10_rate_constant_per_second": {"r²SCAN+rVV10": [-25.4, -15.8, -9.8], "rev-vdW-DF2": [-20.6, -12.1, -6.8], "optB88-vdW": [-19.2, -11.0, -5.9], "spread": [6.2, 4.8, 3.9]}}}, "fastest_reaction_by_r²SCAN+rVV10_at_400_C": {"equation": "TaCl₅ → TaCl₄* + Cl* (one of its paths)", "doubts": ["Some of these results are doubtful; see the notes after them."], "sort": "a reaction in which its Ta–Cl bond parts", "bader_charge_of_the_gas's_atoms_at_its_end_e": -1.48, "vibrations": "calculated", "notes_on_the_results": {"doubts": ["No barrier was found on the path to its product, so its rate is an upper limit.", "Its reaction energy is that of a lower form of the product, to which no way was calculated."]}}, "other_reactions": [{"equation": "TaCl₅ → TaCl₄* + Cl* (one of its paths)", "doubts": ["Some of these results are doubtful; see the notes after them."], "notes_on_the_results": {"doubts": ["At 400 °C its product mostly falls back.", "Another proposed path, which might be lower, came to nothing in DFT."]}}]}, "Si₃N₄": {"cell": "1.16 nm², 105 atoms before the gas, 1×1 k-points and 510 eV", "doubts": ["Some of these results are doubtful; see the notes after them."], "whole_molecule": {"held_by": "1 bond between its Ta and the face's N and 4 hydrogen bonds between its Cl and the face's H", "shortest_distances_Å": {"its Ta to the face's N": 2.02, "its Cl to the face's H": 2.18}, "its_most_stretched_bond": "Ta–Cl, by 8%", "bader_charge_of_the_bound_molecule_e": -0.36, "binding_energy_eV": {"r²SCAN+rVV10": -1.99, "rev-vdW-DF2": -1.79, "optB88-vdW": -1.99, "HSE06-D3(BJ)": -2.29, "ωB97M-V": -2.1, "spread": "0.50 eV (25%)"}, "vibrations": "calculated", "desorption": {"log10_prefactor_per_second_at_400_C": 18.2, "log10_rate_constant_per_second": {"r²SCAN+rVV10": [0.0, 4.1, 6.7], "rev-vdW-DF2": [2.0, 5.6, 7.9], "optB88-vdW": [0.0, 4.1, 6.7], "HSE06-D3(BJ)": [-2.8, 1.9, 4.9], "ωB97M-V": [-0.9, 3.4, 6.0], "spread": [4.8, 3.7, 3.0]}}}, "fastest_reaction_by_r²SCAN+rVV10_at_400_C": {"equation": "N–H* + TaCl₅ → N–TaCl₄* + HCl", "sort": "exchange of its Cl with the face's N–H", "lengths_at_its_top_Å": {"N–H, parting": 1.38, "Ta–Cl, parting": 2.4, "Ta–N, forming": 2.16}, "reaction_energy_with_the_by_product_in_the_gas_eV": {"r²SCAN+rVV10": -0.7, "rev-vdW-DF2": -0.61, "optB88-vdW": -0.73, "HSE06-D3(BJ)": -1.05, "ωB97M-V": -0.97, "spread": "0.44 eV (63%)"}, "desorption_barrier_of_the_by_product_eV": {"r²SCAN+rVV10": 0.77, "rev-vdW-DF2": 0.78, "optB88-vdW": 0.81, "HSE06-D3(BJ)": 0.75, "ωB97M-V": 0.48, "spread": "0.33 eV (43%)"}, "vibrations": "calculated", "log10_prefactor_per_second_at_400_C": 12.9, "notes_on_the_results": {"doubts": ["At its path's end the HCl has given its proton to another atom, so its desorption energy includes its forming again."]}}, "notes_on_the_results": {"doubts": ["One of the face's protons moved to, or well towards, another atom under the bound molecule. The binding includes that, and no barrier to it was searched for."]}}}, "inhibitor_on_the_clean_surfaces": {"W(110)": {"cell": "1.13 nm², 64 atoms before the gas, 3×3 k-points and 510 eV", "whole_molecule": {"held_by": "1 bond between its N and the face's W", "shortest_distances_Å": {"its N to the face's W": 2.41}, "its_most_stretched_bond": "Si–N, by 6%", "bader_charge_of_the_bound_molecule_e": -0.08, "binding_energy_eV": {"r²SCAN+rVV10": -1.38, "rev-vdW-DF2": -1.11, "optB88-vdW": -1.14, "spread": "0.27 eV (20%)"}, "vibrations": "calculated", "desorption": {"log10_prefactor_per_second_at_400_C": 18.8, "log10_rate_constant_per_second": {"r²SCAN+rVV10": [6.2, 9.0, 10.8], "rev-vdW-DF2": [8.8, 11.1, 12.5], "optB88-vdW": [8.6, 10.9, 12.3], "spread": [2.6, 2.1, 1.7]}}}, "fastest_reaction_by_r²SCAN+rVV10_at_400_C": {"equation": "SiMe₃(NMe₂) → C₅H₁₄NSi* + H*, by C–H scission", "doubts": ["Some of these results are doubtful; see the notes after them."], "sort": "scission of one of its C–H bonds", "lengths_at_its_top_Å": {"C–H, parting": 1.39}, "bader_charge_of_the_gas's_atoms_at_its_end_e": -1.13, "reaction_energy_eV": {"r²SCAN+rVV10": -2.61, "rev-vdW-DF2": -2.16, "optB88-vdW": -2.03, "spread": "0.58 eV (22%)"}, "vibrations": "calculated", "log10_prefactor_per_second_at_400_C": 12.1, "notes_on_the_results": {"doubts": ["By r²SCAN+rVV10 at 400 °C its H could return within a second, so its rate holds only if that H is carried off.", "Its reaction energy is that of a lower form of the product, to which no way was calculated."]}}, "other_reactions": [{"equation": "SiMe₃(NMe₂) → SiMe₃* + NMe₂*", "doubts": ["Some of these results are doubtful; see the notes after them."], "r²SCAN+rVV10": {"reaction_energy_eV": -2.57}, "notes_on_the_results": {"doubts": ["No path was found.", "On its path the molecule comes near its periodic image, so the values include that contact."]}}]}, "Si₃N₄": {"cell": "1.16 nm², 105 atoms before the gas, 1×1 k-points and 510 eV", "whole_molecule": {"held_by": "1 hydrogen bond between its N and the face's H", "shortest_distances_Å": {"its N to the face's H": 2.12}, "bader_charge_of_the_bound_molecule_e": 0.01, "binding_energy_eV": {"r²SCAN+rVV10": -0.71, "rev-vdW-DF2": -0.63, "optB88-vdW": -0.85, "HSE06-D3(BJ)": -0.76, "ωB97M-V": -0.79, "spread": "0.22 eV (31%)"}, "vibrations": "calculated", "desorption": {"log10_rate_constant_per_second": {"r²SCAN+rVV10": [12.0, "at once", "at once"], "rev-vdW-DF2": [12.8, "at once", "at once"], "optB88-vdW": [10.7, 12.2, 13.1], "HSE06-D3(BJ)": [11.5, 12.9, "at once"], "ωB97M-V": [11.3, 12.7, "at once"], "spread": [2.1, null, null]}}}, "fastest_reaction_by_r²SCAN+rVV10_at_400_C": {"equation": "N–H* + SiMe₃(NMe₂) → N–SiMe₃* + HNMe₂", "sort": "exchange of its NMe₂ with the face's N–H", "lengths_at_its_top_Å": {"N–H, parting": 1.58, "H–N, forming": 1.1, "Si–N, forming": 2.41}, "reaction_energy_with_the_by_product_in_the_gas_eV": {"r²SCAN+rVV10": -0.42, "rev-vdW-DF2": -0.34, "optB88-vdW": -0.43, "HSE06-D3(BJ)": -0.54, "ωB97M-V": -0.44, "spread": "0.20 eV (48%)"}, "desorption_barrier_of_the_by_product_eV": {"r²SCAN+rVV10": 0.5, "rev-vdW-DF2": 0.45, "optB88-vdW": 0.59, "HSE06-D3(BJ)": 0.53, "ωB97M-V": 0.55, "spread": "0.14 eV (28%)"}, "vibrations": "calculated", "log10_prefactor_per_second_at_400_C": 11.4}}}, "inhibitor_layers": {"W(110)": {"form": "a layer of SiC₅H₁₄N from SiMe₃(NMe₂), held by C–W and N–W bonds (SiMe₃(NMe₂) → SiC₅H₁₄N* + ½ H₂)", "molecules_in_the_cell": 3, "molecules_per_nm2": 2.0, "height_Å": 5.4, "bonds_to_the_face": {"Si–W": {"for_each_molecule": 0.3, "mean_Å": 3.18}, "C–W": {"for_each_molecule": 2.3, "mean_Å": 2.36}, "N–W": {"for_each_molecule": 1.0, "mean_Å": 2.4}}, "share_of_the_face_hidden_from_above": 0.84, "widest_opening_from_above_Å": 1.4, "widest_opening_with_one_missing_Å": 7.0, "energy_of_adding_the_first_eV": {"r²SCAN+rVV10": -1.63, "rev-vdW-DF2": -1.39, "optB88-vdW": -1.34, "spread": "0.29 eV (18%)"}, "loss_by_heat": {"equation": "C₅H₁₄NSi* → CH₂* + C₄H₁₂NSi*", "doubts": ["Only the scission of one of each molecule's Si–C bonds was searched. Its other bonds may part far sooner.", "Some of these results are doubtful; see the notes after them."], "reaction_energy_eV": {"r²SCAN+rVV10": -0.3, "rev-vdW-DF2": -0.24, "optB88-vdW": -0.12, "spread": "0.18 eV (60%)"}, "vibrations": "calculated and estimated", "log10_rate_of_crossing_its_top_per_molecule_per_second": {"r²SCAN+rVV10": [11.0, 11.4, 11.6], "rev-vdW-DF2": [10.9, 11.2, 11.5], "optB88-vdW": [10.2, 10.7, 11.1], "spread": [0.8, 0.7, 0.5]}, "notes_on_the_results": {"doubts": ["By r²SCAN+rVV10 at 400 °C its product mostly falls back, so its rate of crossing is an upper limit on its decomposing by this path.", "In C₅H₁₄NSi* → CH₂* + C₄H₁₂NSi* nothing was followed to the gas. Its products lie where the path ended, which may be far above their lowest places. So the molecule may decompose nearly as fast as it crosses that top."]}}, "loss_by_NH₃": {"equation": "C₅H₁₄NSi* + NH₃ → SiMe₃(NMe₂) + NH₂*", "doubts": ["Some of these results are doubtful; see the notes after them."], "reaction_energy_with_the_by_product_in_the_gas_eV": {"r²SCAN+rVV10": 0.1, "rev-vdW-DF2": 0.0, "optB88-vdW": 0.05, "spread": "0.10 eV (100%)"}, "vibrations": "calculated", "log10_rate_per_molecule_per_second": {"r²SCAN+rVV10": [-5.1, -3.6, -2.7], "rev-vdW-DF2": [-5.9, -4.3, -3.2], "optB88-vdW": [-6.3, -4.6, -3.5], "spread": [1.2, 1.0, 0.8]}, "notes_on_the_results": {"doubts": ["This is of NH₃'s binding. The face has rearranged under the bound molecule, in that 1 of its W–N bonds parted. The binding includes that, and no barrier to it was searched for.", "The layer is crowded, in that its weakest molecule gains 0.3 eV less than a lone one in r²SCAN+rVV10. Any one molecule's loss can relieve that, so a fast loss may only thin the layer."]}}}, "Si₃N₄": {"no_layer": "No layer was built, since by r²SCAN+rVV10 the whole molecule leaves within a second even at 100 °C, and no reaction that was found would leave a lasting product within an hour at 1 kPa and up to 400 °C."}}, "precursor_on_a_full_layer": {"W(110)": {"note": "These take the layer as given, though r²SCAN+rVV10 doesn't show it to stay at 250 or 400 or 550 °C.", "cell": "1.48 nm², with 147 atoms in the slab and its layer, 2×2 k-points and a cutoff of 510 eV", "whole_molecule": {"held_by": "bonding of its Cl to the face's W", "shortest_distances_Å": {"its Cl to the face's W": 2.57}, "height_of_its_Ta_above_the_undisturbed_layer's_highest_heavy_atom_Å": 0.0, "bader_charge_of_the_bound_molecule_e": -0.87, "binding_energy_eV": {"r²SCAN+rVV10": -0.92, "rev-vdW-DF2": -0.59, "optB88-vdW": -0.83, "spread": "0.33 eV (36%)"}, "vibrations": "estimated", "desorption": {"log10_prefactor_per_second_at_400_C": 17.8, "log10_rate_constant_per_second": {"r²SCAN+rVV10": [10.3, 12.0, 13.1], "rev-vdW-DF2": ["at once", "at once", "at once"], "optB88-vdW": [11.2, 12.7, "at once"]}}}, "other_reactions": [{"equation": "[C₅H₁₄NSi]* + TaCl₅ → Cl* + [C₅H₁₄NSi]TaCl₄*, where the inhibitor's group is in square brackets", "doubts": ["Some of these results are doubtful; see the notes after them."], "r²SCAN+rVV10": {"reaction_energy_eV": -2.01}, "notes_on_the_results": {"doubts": ["Its saddle wasn't followed down to the reactants and the products.", "Other bonds changed too, or an inhibitor was pushed up, and the energies include that.", "The single point of the reaction's top lies 0.12 eV below the run that made its structure, so the two are probably in different electronic states."]}}], "notes_on_the_results": {"doubts": ["The whole precursor binds more strongly once it has entered between the inhibitors, which is listed as a reaction."]}}}, "precursor_on_a_layer_with_one_molecule_missing": {"W(110)": {"note": "These take the layer as given, though r²SCAN+rVV10 doesn't show it to stay at 250 or 400 or 550 °C.", "cell": "1.48 nm², with 126 atoms in the slab and its layer, 2×2 k-points and a cutoff of 510 eV", "not_searched": ["No further reaction was searched, since in the learned potential the precursor reacts freely with the face itself."], "whole_molecule": {"held_by": "bonding of its Ta to the face's W and bonding of its Cl to the face's W", "shortest_distances_Å": {"its Cl to the face's W": 2.48, "its Ta to the face's W": 2.69}, "height_of_its_Ta_above_the_undisturbed_layer's_highest_heavy_atom_Å": -2.6, "bader_charge_of_the_bound_molecule_e": -1.55, "binding_energy_eV": {"r²SCAN+rVV10": -5.15, "rev-vdW-DF2": -4.65, "optB88-vdW": -4.62, "spread": "0.53 eV (10%)"}, "vibrations": "estimated", "desorption": {"log10_prefactor_per_second_at_400_C": 17.8, "log10_rate_constant_per_second": {"r²SCAN+rVV10": [-30.5, -19.7, -12.9], "rev-vdW-DF2": [-25.7, -15.9, -9.8], "optB88-vdW": [-25.3, -15.7, -9.6], "spread": [5.2, 4.0, 3.3]}}}, "fastest_reaction_by_r²SCAN+rVV10_at_400_C": {"equation": "TaCl₅ → TaCl₄* + Cl*", "doubts": ["Some of these results are doubtful; see the notes after them."], "sort": "a reaction in which its Ta–Cl bond parts", "lengths_at_its_top_Å": {"Ta–Cl, parting": 3.1}, "reaction_energy_eV": {"r²SCAN+rVV10": -5.48, "rev-vdW-DF2": -4.91, "optB88-vdW": -4.92, "spread": "0.57 eV (10%)"}, "vibrations": "from the clean face and estimated", "log10_prefactor_per_second_at_400_C": 13.2, "notes_on_the_results": {"doubts": ["By r²SCAN+rVV10 at 400 °C its product mostly falls back, so its rate rests on the assumed further step, and would be higher if that is quicker, as when its parts move apart on the metal or one of them desorbs."]}}}}, "comparison": {"about": "These are calculated steps on ideal slabs, and no forecast of whether or where a film grows, even where the methods agree. A rule that we built on such steps called 22 of 50 published cases of selective deposition rightly (44%), where always saying “no selectivity” gets 25. What follows comes from the same states as the rates above. The precursor's uptake is how often an empty site gains it for at least a second. Where the bound molecule stays that long, every collision is assumed to count, less any that a calculated saddle before that state turns back. Otherwise it's the collisions times the chance of its likeliest reaction that leaves its central atom there. It has a range where a product can fall back or carry that atom off, or where the whole molecule, if it ignored its neighbours, would fill most sites but leaves within a second, as the further step that uses that state up takes a second or no time. Where r²SCAN+rVV10 has a by-product leave within that second, its calculated exit is the further step, and gives no range. By our own criterion the inhibitor stays where a lone molecule takes the layer's form within 100 s at 100 Pa, and then can't return to the gas within a second. A form that loses an H to a metal, or an acidic one to a bare metallic nitride's N or a metal's adsorbed O (whose hop to the metal is assumed), stays instead unless it's over 0.2 eV uphill in free energy, with that H adsorbed or gone as H₂ at 0.1 Pa, and always where we lack the H's energy. The layer is then taken to be complete, unless heat removes one of its molecules, or takes one over the top of a scission on a metal (other than a β hydrogen's), within a second, which may only thin it, and the precursor then has no rate. Nor has it where a form that wouldn't last crosses such a top, or loses one of two fragments other than H, sooner than it returns to the gas. Otherwise, where no form stays the surface is taken to be clean, though a few molecules may still break there, and where only another form does, whose layer wasn't calculated, the precursor has no rate. A layer is full by our own cut-off on what a further molecule gains, and a missing molecule's site is as it was before the inhibitor came. Further bonds, cross-links and reactions of a molecule's leftover ligands are left out, and only a few sorts of loss were searched. A form that has given off a by-product is assumed not to return, though on a hydroxylated oxide it might, by taking a neighbouring OH's proton.", "the_inhibitor's_fate": {"W(110)": {"note": "These leave out a possible way of decomposing, which wasn't searched.", "r²SCAN+rVV10": ["thins or decomposes", "thins or decomposes", "thins or decomposes"], "rev-vdW-DF2": ["thins or decomposes", "thins or decomposes", "thins or decomposes"], "optB88-vdW": ["thins or decomposes", "thins or decomposes", "thins or decomposes"]}, "Si₃N₄": {"r²SCAN+rVV10": ["reacts too slowly to stay", "reacts too slowly to stay", "reacts too slowly to stay"], "rev-vdW-DF2": ["reacts too slowly to stay", "reacts too slowly to stay", "reacts too slowly to stay"], "optB88-vdW": ["reacts too slowly to stay", "reacts too slowly to stay", "reacts too slowly to stay"], "HSE06-D3(BJ)": ["reacts too slowly to stay", "reacts too slowly to stay", "reacts too slowly to stay"], "ωB97M-V": ["reacts too slowly to stay", "reacts too slowly to stay", "reacts too slowly to stay"]}}, "log10_of_the_precursor's_uptake_on_W(110)_over_that_on_Si₃N₄": {"without the inhibitor": {"r²SCAN+rVV10": [0.0, 0.0, 0.1], "rev-vdW-DF2": [0.0, 0.0, 0.4], "optB88-vdW": [0.0, 0.0, 0.1], "spread": [0.0, 0.0, 0.3]}}, "at_400_C": {"the inhibitor": "By r²SCAN+rVV10, on W(110) the inhibitor thins or decomposes, and on Si₃N₄ it reacts too slowly to stay. On W(110) the layer's form lasts only if the H that it loses is carried off. On W(110) heat breaks up a better-held molecule of the layer in very roughly 10^-11 s (C₅H₁₄NSi* → CH₂* + C₄H₁₂NSi*, -0.3 eV), though its fragments may rejoin. What that leaves can differ from the calculated gap.", "without the inhibitor": "By r²SCAN+rVV10, on W(110) the precursor binds by 4.6 eV and stays, and is assumed to be taken up at every collision, which is an upper limit, as any barrier on its way in is left out. On Si₃N₄ the precursor is taken up by reacting (N–H* + TaCl₅ → N–TaCl₄* + HCl), at about 10^4 s⁻¹. Its calculated uptake is within tenfold on the two by all 3 methods. It's over 1 s⁻¹ on both by all 3 methods."}}, "run_times": {"about": "Measured hours of all the calculations that this pair draws on, most of which other records share. A card is a GPU.", "programs": ["dft", "dft", "PET-MAD-S 1.6.0", "simple-dftd3 1.7"], "r²SCAN+rVV10": {"core_hours": 1159.5}, "rev-vdW-DF2": {"core_hours": 110.68}, "optB88-vdW": {"core_hours": 148.55}, "HSE06-D3(BJ)": {"core_hours": 4.46, "card_hours": 0.02}, "ωB97M-V": {"core_hours": 18.26, "card_hours": 0.05}, "searches, and other runs": {"core_hours": 320.36, "card_hours": 0.14}}}